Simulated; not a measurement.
{"formula": "Os", "space_group": "P6_3/mmc", "property": "electric field gradients and quadrupole couplings", "method": {"name": "r²SCAN", "program": "dft", "known_error": "These runs use's own PAW data, which differ from the ground state's."}, "notes": ["The gradients are for atoms at rest. Vzz is the tensor's principal value of largest size. A coupling is the size of eQVzz/h, for the isotope's tabulated quadrupole moment Q (Stone, IAEA, INDC(NDS)-0833, 2021).", "Spin–orbit coupling is left out, which can move the gradients at and beside Os. In our tests it moved some heavy elements' by next to nothing, and Bi's in Bi₂Se₃ by over half.", "We haven't compared a gradient at Os with measurement, so the known error doesn't cover it."], "values": {"sites": {"Os": {"Vzz_1e21_V_per_m2": -6.21, "asymmetry": 0.0, "Vzz_axis": "along c", "isotope": "189Os", "quadrupole_coupling_size_MHz": 129, "highest_NQR_line_MHz": 64.6}}}, "structure": {"cell": {"a": 2.738, "c": 4.316}, "sites": [["Os", "2c", "1/3", "2/3", 0.25]], "relaxed_in": "r²SCAN", "starting_structure": "a measured one from the Crystallography Open Database"}, "ground_state": {"method": "r²SCAN", "program": "dft", "energy_above_hull_meV_per_atom": 0, "magnetic_order": "none"}, "notes_on_the_results": {"notes": ["By Löwdin's projections in the DFT code, Os's d orbitals hold 6.89 electrons, and dxy + dx²−y² − (dxz + dyz)/2 − dz² is +0.02, with z along the axis of Vzz. These counts move charge from anions to cations, so they compare only between sites with like neighbours, and to about 0.03 electron. A positive imbalance makes Vzz more positive, but uneven p orbitals, which aren't counted, often outweigh it."]}, "run_times": {"this_property": ["r²SCAN single point with electric field gradients (2 atoms, 43,706 k-points): 42 s on 4 vCPUs (Intel Xeon).", "r²SCAN single point with electric field gradients on a coarser k-mesh as a check (2 atoms, 17,100 k-points): 13 s on 4 vCPUs (Intel Xeon).", "r²SCAN single point (2 atoms, 8,640 k-points): 7 s on 4 vCPUs (AMD EPYC).", "Together these used 4.1 vCPU-minutes."]}}